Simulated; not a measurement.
{"formula": "K2CoCl4F2", "space_group": "C2/m", "property": "Bader charges", "method": {"name": "r²SCAN+U (U = 2.3 eV on Co), with Bader's analysis of the density", "program": "our DFT code", "known_error": "In our tests on over 100 crystals, our DFT code's and VASP's mean charges of an element differed by 0.01 e in the median, and by about 0.3 e at most, in perchlorates, where our DFT code's match a calculation with all the electrons."}, "notes": ["A Bader charge is not an oxidation state: in a salt it's usually smaller, and in an alloy it also counts how the atoms share the space.", "Our own script averages the atoms' charges, and gives any maximum of the density on a bond between two like atoms of a non-metal or metalloid to those atoms.", "The remaining notes are on the crystal's structure and ground state.", "In our tests on five chlorides and bromides, the gap in r²SCAN with a U was up to 1.5 eV too narrow. We have tested no fluoride, whose gap may be several eV too narrow.", "r²SCAN+U can choose the wrong magnetic order, or give one to a crystal that really has none."], "structure": {"cell": {"a": 11.107, "b": 6.725, "c": 6.709, "beta": 126.46}, "sites": [["K", "4i", 0.249, 0, 0.7935], ["Co", "2a", 0, 0, 0], ["Cl", "8j", 0.0289, 0.238, 0.2619], ["F", "4i", 0.1965, 0, 0.1431]], "relaxed_in": "r²SCAN+U (U = 2.3 eV on Co)", "starting_structure": "a calculated one from the Alexandria database"}, "values": {"mean_charges_e": {"K": 0.89, "Co": 1.54, "Cl": -0.5, "F": -0.65}, "mean_basin_volumes_Å3": {"K": 20.6, "Co": 7.6, "Cl": 29.5, "F": 16.6}}, "ground_state": {"method": "r²SCAN+U", "program": "our DFT code", "energy_above_hull_meV_per_atom": 123, "magnetic_order": "antiferromagnetic"}, "run_times": {"this_property": ["Our DFT code, r²SCAN+U single point with Bader charges (18 atoms, 96 k-points, spin-polarised): 20 s on 16 vCPUs (AMD EPYC)."]}}